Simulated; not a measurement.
{"formula": "Ti3Co2Pd", "space_group": "P4/mmm", "property": "electric field gradients and quadrupole couplings", "method": {"name": "r²SCAN", "program": "our DFT code", "known_error": "In our tests on 74 crystals, none a known magnet or with a U, 83 quadrupole couplings lay typically 10% from the measured ones, but small ones can be far off, and in four salts with nearly degenerate d orbitals Fe's Mössbauer splittings were mostly 1.6 to 3 times too large."}, "notes": ["The gradients are for atoms at rest. Vzz is the tensor's principal value of largest size. A coupling is the size of eQVzz/h, for the isotope's tabulated quadrupole moment Q (Stone, IAEA, INDC(NDS)-0833, 2021). A site's number counts its element's sites in the structure's order.", "The gradient at Pd is what is left of large parts that cancel. In our repeats of gradients over 0.3 × 10²¹ V/m² that passed our other checks, our DFT code's and VASP's sizes differed by over a quarter at 3 of 36 sites of Pd and 12 of 55 of Pt.", "The gradients are those of the magnetic state, whose order, uneven filling of the orbitals or slight distortion can give a site a gradient or an asymmetry that the structure's symmetry forbids. Where it makes a site's atoms differ, the largest is given. An NQR line leaves out the hyperfine field of that order, which would split it.", "The remaining notes are on the crystal's structure and ground state.", "r²SCAN puts the magnetic metals Cr, Fe and Co too low in energy beside many of their compounds, so one that has been made can seem unstable, most of all where that element is among its competing phases.", "r²SCAN can give a metal moments that are too large, or that the real one lacks, and can choose the wrong order."], "caution": "Some of these results are doubtful; see the notes after them.", "values": {"sites": {"Ti1": {"Vzz_1e21_V_per_m2": 0.22, "asymmetry": 0.0, "isotope": "49Ti", "quadrupole_coupling_size_MHz": 1.29, "highest_NQR_line_MHz": 0.277}, "Ti2": {"Vzz_1e21_V_per_m2": 0.4, "asymmetry": 0.0, "isotope": "49Ti", "quadrupole_coupling_size_MHz": 2.37, "highest_NQR_line_MHz": 0.507}, "Co": {"Vzz_1e21_V_per_m2": 0.63, "asymmetry": 0.0, "Vzz_axis": "along c", "isotope": "59Co", "quadrupole_coupling_size_MHz": 6.45, "highest_NQR_line_MHz": 1.38}, "Pd": {"Vzz_1e21_V_per_m2": -1.78, "asymmetry": 0.0, "isotope": "105Pd", "quadrupole_coupling_size_MHz": 28.3, "highest_NQR_line_MHz": 8.5}}}, "structure": {"cell": {"a": 2.953, "c": 9.68}, "sites": [["Ti", "1a", 0, 0, 0], ["Ti", "2g", 0, 0, 0.3128], ["Co", "2h", 0.5, 0.5, 0.1539], ["Pd", "1d", 0.5, 0.5, 0.5]], "relaxed_in": "r²SCAN", "starting_structure": "a calculated one from the Alexandria database"}, "ground_state": {"method": "r²SCAN", "program": "our DFT code", "energy_above_hull_meV_per_atom": 32, "magnetic_order": "antiferromagnetic"}, "notes_on_the_results": {"notes": ["At Co, a coarser mesh of k-points changes the gradient by 9%.", "By Löwdin's projections, Co's d orbitals hold 7.79 electrons, and dxy + dx²−y² − (dxz + dyz)/2 − dz² is −0.01, with z along the axis of Vzz. These counts move charge from anions to cations, so they compare only between sites with like neighbours, and to about 0.03 electron. A positive imbalance makes Vzz more positive, but uneven p orbitals, which aren't counted, often outweigh it.", "At Ti1, Ti2 and Pd, a coarser mesh of k-points may change the gradient by up to a quarter, or by 0.04 × 10²¹ V/m² where it is small."]}, "run_times": {"this_property": ["Our DFT code, r²SCAN single point with electric field gradients, 2 runs (12 atoms, spin-polarised): 24 s (576 k-points) and 43 s (1,156 k-points) on 16 vCPUs (AMD EPYC).", "Our DFT code, r²SCAN single point (12 atoms, 576 k-points, spin-polarised): 25 s on 16 vCPUs (AMD EPYC).", "Together these used 25 vCPU-minutes."]}}